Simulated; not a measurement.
{"material": "amorphous Hf₂Sc₂O₇ on monolayer WSe₂", "family": "amorphous insulators on monolayer channels", "design": {"channel": "WSe2", "host": "Hf", "guest": "Sc", "share": 0.5, "nitrogen": 0}, "what": "one periodic stack of amorphous Hf₂Sc₂O₇ and monolayer WSe₂, with two interfaces", "formula": "Hf22Sc22W12H8O81Se24", "method": "A stack is periodic, with one perfect trigonal prismatic sheet of 12 formula units between the two faces of a film of the insulator. The film was melted and quenched alone by the learned potential PET-MAD, with every mass set to 25 u, and four hydrogens on each face, which extra anions balance (two H₂O in an oxide). Restraints kept it within 21 Å, the anions apart, and each hydrogen on an anion near its face. That potential, with D3's dispersion, laid the sheet on the film and set the stack's height. Then r²SCAN+rVV10 relaxed its atoms for up to about eight steps at Γ, and r²SCAN at one other k-point lined up the sheet and the film's middle by the potentials at their atoms. The insulator's edges are medians over 6 cells of the glass alone, which PET-MAD quenched and r²SCAN relaxed. They are from PBE0 with 1/ε∞ of exact exchange, in one snapshot of PET-MAD's zero-point and 300 K vibrations. The sheet is cut from the 2H crystal, as r²SCAN+rVV10 relaxes that. Its edges are the free sheet's in HSE06, each moved as spin–orbit coupling moves r²SCAN's. The code is our DFT code, but for the crystal, the spin–orbit shifts and the glass's ε∞, which are VASP's.", "check_against_measurements": {"summary": "This method failed its check, against 20 barriers for holes by photoemission on MoS₂ and WS₂ of one or more layers. A change of insulator was 1.31 eV off (root mean square), where 0.5 was allowed and predicting no change gives 1.28. The values were 1.0 eV off, and the worst, one each of TiO₂ and ZnO, 2.5 eV. Three changes of channel on silica were 0.95 eV off, against 0.57. Six conduction edges by internal photoemission were from 0.4 eV too low to 1.4 eV too high. These figures are from before hydrogen was tethered to the anions in the melt. The channel's gap, which the barrier for electrons subtracts, is unchecked, as are the density, the permittivity and the bonds.", "properties": {}}, "caveats": ["The barriers rest on the dipoles of the film's faces, which the potential and the assumed amount of hydrogen set, and the standard errors leave that out. The potential feels no long-range field, and nothing keeps a film unpolarised. So a stack's barriers are for the film's middle, between faces whose own can differ by 2 eV. An insulator that is grown on a sheet may meet it quite differently, and its screening of the sheet's gap isn't included.", "A stack has a gap if r²SCAN gives it over 0.3 eV at its one k-point. The others are averaged in, and the mean is unsound if they are the majority.", "By our own rule, a cell is partly crystallised if its cations' strongest Bragg peak is over half a perfect crystal's. Glassy ones have 0.15 to 0.4 of it, and some lie between.", "The hybrid's gaps of these glasses can miss those of real films by about 2 eV either way. Silica's is 9.9 eV against a measured 8.9 (Afanas'ev and Stesmans, 2000).", "The quick quench leaves defects in some films, such as molecules of water, or silicon with under four anions."], "this_stack": {"electron_barrier_ev": 2.392, "hole_barrier_ev": 1.924, "r2scan_gap_at_one_k_point_ev": 2.251}, "mean_of_all_stacks": {"electron_barrier_ev": 2.032, "hole_barrier_ev": 2.284, "percent_with_a_gap": 100.0}, "partly_crystallised": false, "strongest_bragg_peak_of_the_cations": 0.253, "closest_pair_across_without_hydrogen": {"atoms": "Se–O", "angstrom": 2.85}, "hydrogens_on_no_anion": 0, "oxygens_with_two_or_more_hydrogens": 0, "quench_ps": 14.1, "structure_from_learned_potential": {"lattice_angstrom": [[11.424, 0.0, 0.0], [-5.712, 9.894, 0.0], [0.0, 0.0, 22.771]], "sites_fractional": [["W", 0.162, 0.6502, 0.0698], ["Se", 0.8273, 0.3174, 0.994], ["Se", 0.8301, 0.3166, 0.1406], ["W", 0.3282, 0.9851, 0.0705], ["Se", 0.9968, 0.6501, 0.9963], ["Se", 0.9951, 0.6508, 0.1422], ["W", 0.1642, 0.1503, 0.0663], ["Se", 0.8291, 0.8137, 0.994], ["Se", 0.8296, 0.8191, 0.1409], ["W", 0.329, 0.4828, 0.0684], ["Se", 0.996, 0.1509, 0.9932], ["Se", 0.9935, 0.1501, 0.1348], ["W", 0.4969, 0.8173, 0.0688], ["Se", 0.1652, 0.4875, 0.9948], ["Se", 0.1613, 0.4817, 0.1413], ["W", 0.4959, 0.3159, 0.0686], ["Se", 0.1634, 0.9822, 0.995], ["Se", 0.1601, 0.9856, 0.142], ["W", 0.6649, 0.6496, 0.0688], ["Se", 0.3317, 0.3184, 0.9944], ["Se", 0.3277, 0.3155, 0.1407], ["W", 0.826, 0.9805, 0.0655], ["Se", 0.4985, 0.6487, 0.9971], ["Se", 0.4965, 0.6495, 0.1415], ["W", 0.6619, 0.1496, 0.0678], ["Se", 0.3275, 0.8191, 0.9983], ["Se", 0.3301, 0.8173, 0.1426], ["W", 0.8298, 0.4836, 0.0685], ["Se", 0.493, 0.1476, 0.9966], ["Se", 0.4976, 0.1513, 0.1425], ["W", 0.9956, 0.8171, 0.0685], ["Se", 0.6632, 0.4818, 0.9955], ["Se", 0.6632, 0.4827, 0.1419], ["W", 0.9959, 0.3202, 0.0659], ["Se", 0.6594, 0.9822, 0.9936], ["Se", 0.6642, 0.9839, 0.1405], ["O", 0.8469, 0.2222, 0.5715], ["O", 0.7563, 0.7696, 0.7456], ["O", 0.2694, 0.9127, 0.7978], ["O", 0.6249, 0.1433, 0.4965], ["O", 0.7861, 0.9143, 0.3258], ["O", 0.8431, 0.8554, 0.638], ["O", 0.7205, 0.5472, 0.6392], ["Hf", 0.4636, 0.1036, 0.8086], ["Hf", 0.3084, 0.7657, 0.8225], ["O", 0.9761, 0.8913, 0.8427], ["Sc", 0.7256, 0.3034, 0.5499], ["O", 0.6768, 0.0699, 0.3871], ["O", 0.2434, 0.9979, 0.6671], ["O", 0.6452, 0.9357, 0.6035], ["Sc", 0.2437, 0.7475, 0.467], ["O", 0.4604, 0.0024, 0.5912], ["Hf", 0.6841, 0.4129, 0.8403], ["Hf", 0.9259, 0.118, 0.5367], ["O", 0.2423, 0.1427, 0.5804], ["O", 0.3744, 0.6955, 0.8958], ["O", 0.4178, 0.7856, 0.3009], ["Sc", 0.0337, 0.6492, 0.5697], ["O", 0.1349, 0.2567, 0.5208], ["O", 0.4932, 0.3072, 0.5451], ["Sc", 0.5441, 0.6964, 0.7124], ["O", 0.5639, 0.3123, 0.7677], ["O", 0.134, 0.9452, 0.3164], ["O", 0.7246, 0.3916, 0.4694], ["O", 0.7476, 0.9605, 0.5027], ["Hf", 0.3162, 0.6036, 0.5951], ["Sc", 0.4115, 0.1469, 0.6152], ["Hf", 0.7798, 0.7141, 0.8274], ["O", 0.8654, 0.4192, 0.7073], ["Hf", 0.5544, 0.958, 0.5293], ["Hf", 0.4621, 0.4018, 0.3586], ["Hf", 0.0253, 0.7347, 0.3356], ["O", 0.147, 0.8239, 0.4086], ["O", 0.3561, 0.4464, 0.5674], ["O", 0.6063, 0.8061, 0.4085], ["Sc", 0.7387, 0.7259, 0.3486], ["O", 0.0329, 0.7598, 0.7432], ["Sc", 0.711, 0.8083, 0.5735], ["Hf", 0.1183, 0.3839, 0.4614], ["O", 0.9375, 0.2109, 0.4581], ["O", 0.4826, 0.9473, 0.848], ["O", 0.7736, 0.5575, 0.7613], ["Sc", 0.1291, 0.968, 0.7777], ["Sc", 0.8378, 0.2389, 0.7693], ["O", 0.3517, 0.6126, 0.6794], ["Sc", 0.6331, 0.9292, 0.8061], ["O", 0.91, 0.6741, 0.51], ["O", 0.5566, 0.6604, 0.6237], ["Sc", 0.2522, 0.5916, 0.331], ["O", 0.197, 0.0645, 0.4581], ["O", 0.032, 0.3536, 0.735], ["O", 0.2939, 0.2182, 0.3341], ["Hf", 0.9388, 0.3411, 0.6468], ["Sc", 0.1989, 0.2905, 0.618], ["O", 0.8591, 0.6045, 0.8629], ["O", 0.6277, 0.2283, 0.6366], ["O", 0.435, 0.2465, 0.4263], ["O", 0.5936, 0.5541, 0.2983], ["O", 0.8912, 0.7699, 0.2898], ["O", 0.407, 0.9052, 0.702], ["O", 0.8102, 0.1533, 0.6839], ["Sc", 0.859, 0.7085, 0.691], ["O", 0.6077, 0.3423, 0.3456], ["Hf", 0.5491, 0.4876, 0.5926], ["O", 0.4414, 0.5117, 0.7626], ["O", 0.0075, 0.1315, 0.6225], ["Sc", 0.8507, 0.9988, 0.7082], ["O", 0.3109, 0.3966, 0.4387], ["Hf", 0.5016, 0.8985, 0.3778], ["O", 0.0283, 0.9956, 0.7132], ["Hf", 0.0658, 0.976, 0.6262], ["O", 0.2483, 0.4734, 0.8319], ["O", 0.6384, 0.6208, 0.5203], ["Sc", 0.3903, 0.3192, 0.743], ["O", 0.135, 0.4285, 0.619], ["Hf", 0.3167, 0.251, 0.4972], ["O", 0.8964, 0.4581, 0.59], ["O", 0.8711, 0.8245, 0.4236], ["Sc", 0.4864, 0.6439, 0.4556], ["O", 0.6575, 0.7866, 0.855], ["O", 0.3367, 0.6713, 0.407], ["O", 0.1626, 0.821, 0.5217], ["Hf", 0.21, 0.8041, 0.6885], ["O", 0.4405, 0.7307, 0.5277], ["Sc", 0.8122, 0.0053, 0.4076], ["O", 0.6193, 0.1137, 0.7594], ["Sc", 0.9651, 0.5709, 0.7887], ["O", 0.8519, 0.6063, 0.3787], ["O", 0.115, 0.6407, 0.8575], ["O", 0.3262, 0.4572, 0.3162], ["O", 0.589, 0.5611, 0.4103], ["Hf", 0.0327, 0.8687, 0.4777], ["Hf", 0.1513, 0.2749, 0.3338], ["Hf", 0.7567, 0.5741, 0.4565], ["O", 0.4517, 0.7327, 0.7857], ["O", 0.0174, 0.1001, 0.3705], ["O", 0.603, 0.5362, 0.8563], ["Hf", 0.5919, 0.0287, 0.669], ["O", 0.4274, 0.9077, 0.4574], ["O", 0.1155, 0.6403, 0.3065], ["O", 0.2091, 0.6973, 0.6169], ["O", 0.4667, 0.3346, 0.6598], ["Sc", 0.4701, 0.6052, 0.8464], ["O", 0.0542, 0.1772, 0.2607], ["O", 0.1034, 0.4044, 0.3733], ["O", 0.8393, 0.3772, 0.8247], ["O", 0.6403, 0.9008, 0.7158], ["Sc", 0.6814, 0.3917, 0.6946], ["Hf", 0.228, 0.479, 0.7411], ["Hf", 0.2747, 0.0516, 0.3781], ["O", 0.3045, 0.1479, 0.7904], ["O", 0.8311, 0.0653, 0.7914], ["O", 0.5552, 0.2308, 0.8738], ["O", 0.0255, 0.7751, 0.6312], ["Sc", 0.6035, 0.2091, 0.4165], ["O", 0.1834, 0.6455, 0.751], ["O", 0.9751, 0.9553, 0.5395], ["O", 0.4376, 0.0408, 0.3626], ["Sc", 0.9704, 0.974, 0.2974], ["O", 0.2337, 0.3178, 0.7036], ["O", 0.1467, 0.5514, 0.5038], ["H", 0.0665, 0.2034, 0.2197], ["H", 0.6844, 0.404, 0.3224], ["H", 0.557, 0.5632, 0.2617], ["H", 0.4062, 0.8239, 0.2652], ["H", 0.4465, 0.7779, 0.9122], ["H", 0.1782, 0.4661, 0.8578], ["H", 0.0085, 0.8904, 0.8817], ["H", 0.0754, 0.6436, 0.8945]]}, "structure_after_r2scan": {"lattice_angstrom": [[11.424, 0.0, 0.0], [-5.712, 9.894, 0.0], [0.0, 0.0, 22.771]], "sites_fractional": [["W", 0.1105, 0.5873, 0.0713], ["Se", 0.777, 0.2541, 0.9956], ["Se", 0.7779, 0.2531, 0.1427], ["W", 0.2774, 0.9223, 0.0716], ["Se", 0.9457, 0.5874, 0.9973], ["Se", 0.9433, 0.5873, 0.1442], ["W", 0.1098, 0.0867, 0.0687], ["Se", 0.7783, 0.7516, 0.9952], ["Se", 0.7769, 0.7542, 0.1428], ["W", 0.2775, 0.4205, 0.0693], ["Se", 0.9435, 0.0868, 0.9947], ["Se", 0.939, 0.083, 0.1403], ["W", 0.4437, 0.754, 0.0696], ["Se", 0.1116, 0.4229, 0.9961], ["Se", 0.1104, 0.419, 0.1433], ["W", 0.4456, 0.2534, 0.0692], ["Se", 0.1113, 0.9198, 0.9966], ["Se", 0.1089, 0.9219, 0.1439], ["W", 0.6123, 0.5864, 0.0696], ["Se", 0.2783, 0.2539, 0.9957], ["Se", 0.2784, 0.2539, 0.1415], ["W", 0.7754, 0.9178, 0.0677], ["Se", 0.4457, 0.5865, 0.997], ["Se", 0.4448, 0.5871, 0.1428], ["W", 0.6103, 0.0873, 0.0692], ["Se", 0.2746, 0.7556, 0.9988], ["Se", 0.2785, 0.7546, 0.1444], ["W", 0.7781, 0.4204, 0.0699], ["Se", 0.4424, 0.0855, 0.9961], ["Se", 0.4462, 0.0889, 0.1438], ["W", 0.9439, 0.7536, 0.0702], ["Se", 0.6123, 0.42, 0.9961], ["Se", 0.6113, 0.4199, 0.1433], ["W", 0.9439, 0.254, 0.0688], ["Se", 0.6094, 0.9207, 0.9955], ["Se", 0.6113, 0.9204, 0.1423], ["O", 0.8541, 0.2314, 0.5722], ["O", 0.7707, 0.7879, 0.745], ["O", 0.2804, 0.9226, 0.7884], ["O", 0.6442, 0.1626, 0.4943], ["O", 0.8008, 0.931, 0.3243], ["O", 0.8628, 0.8787, 0.6392], ["O", 0.7423, 0.5576, 0.636], ["Hf", 0.4725, 0.1175, 0.8091], ["Hf", 0.3136, 0.7769, 0.8225], ["O", 0.9814, 0.9045, 0.8426], ["Sc", 0.7368, 0.3195, 0.5499], ["O", 0.6932, 0.0873, 0.3858], ["O", 0.2585, 0.0181, 0.6669], ["O", 0.6578, 0.9481, 0.6036], ["Sc", 0.2611, 0.7668, 0.4674], ["O", 0.4809, 0.0256, 0.588], ["Hf", 0.6912, 0.4247, 0.8407], ["Hf", 0.9438, 0.1383, 0.5364], ["O", 0.2605, 0.1629, 0.58], ["O", 0.3835, 0.7068, 0.8951], ["O", 0.4374, 0.8029, 0.3005], ["Sc", 0.0383, 0.6684, 0.572], ["O", 0.1549, 0.2767, 0.5199], ["O", 0.5137, 0.3249, 0.5459], ["Sc", 0.5535, 0.7122, 0.7117], ["O", 0.5719, 0.322, 0.7685], ["O", 0.1498, 0.9678, 0.3176], ["O", 0.7422, 0.4104, 0.4688], ["O", 0.7658, 0.9802, 0.5029], ["Hf", 0.3133, 0.6169, 0.5904], ["Sc", 0.4274, 0.1642, 0.6158], ["Hf", 0.7878, 0.7257, 0.8262], ["O", 0.8769, 0.4337, 0.7068], ["Hf", 0.575, 0.9775, 0.5279], ["Hf", 0.4788, 0.4218, 0.3588], ["Hf", 0.0439, 0.7577, 0.3361], ["O", 0.1653, 0.8458, 0.4093], ["O", 0.3745, 0.4685, 0.5686], ["O", 0.6225, 0.8258, 0.41], ["Sc", 0.7565, 0.7439, 0.3473], ["O", 0.0366, 0.7738, 0.7443], ["Sc", 0.7305, 0.827, 0.5744], ["Hf", 0.1401, 0.4011, 0.4595], ["O", 0.9566, 0.2298, 0.4576], ["O", 0.483, 0.9578, 0.8493], ["O", 0.7788, 0.5695, 0.7604], ["Sc", 0.1371, 0.9811, 0.779], ["Sc", 0.8488, 0.2521, 0.7699], ["O", 0.3656, 0.625, 0.6737], ["Sc", 0.6372, 0.9439, 0.8062], ["O", 0.9199, 0.6959, 0.5105], ["O", 0.5941, 0.6809, 0.6286], ["Sc", 0.2701, 0.6111, 0.3304], ["O", 0.2124, 0.0846, 0.4584], ["O", 0.0433, 0.3691, 0.7353], ["O", 0.3093, 0.2378, 0.3355], ["Hf", 0.9489, 0.3525, 0.6467], ["Sc", 0.2185, 0.3113, 0.6177], ["O", 0.8674, 0.6166, 0.8618], ["O", 0.642, 0.2438, 0.6384], ["O", 0.4522, 0.2632, 0.4265], ["O", 0.61, 0.5714, 0.2972], ["O", 0.9097, 0.7893, 0.2885], ["O", 0.4196, 0.9169, 0.6956], ["O", 0.8235, 0.1657, 0.6854], ["Sc", 0.8673, 0.7226, 0.6897], ["O", 0.6249, 0.3628, 0.3453], ["Hf", 0.5664, 0.5067, 0.5937], ["O", 0.4537, 0.5287, 0.7618], ["O", 0.0265, 0.154, 0.6214], ["Sc", 0.8611, 0.0099, 0.7119], ["O", 0.3359, 0.4213, 0.4399], ["Hf", 0.518, 0.9162, 0.3776], ["O", 0.0455, 0.0193, 0.7147], ["Hf", 0.0814, 0.9983, 0.6275], ["O", 0.2575, 0.4912, 0.8291], ["O", 0.6508, 0.6386, 0.5199], ["Sc", 0.4001, 0.3337, 0.7442], ["O", 0.1438, 0.4402, 0.619], ["Hf", 0.3362, 0.2701, 0.4978], ["O", 0.9123, 0.471, 0.5878], ["O", 0.8947, 0.8569, 0.4213], ["Sc", 0.5028, 0.6619, 0.4568], ["O", 0.6633, 0.7983, 0.8521], ["O", 0.353, 0.6921, 0.4063], ["O", 0.1731, 0.8334, 0.5218], ["Hf", 0.2217, 0.8228, 0.6899], ["O", 0.4544, 0.7487, 0.5282], ["Sc", 0.8299, 0.024, 0.4068], ["O", 0.6273, 0.1232, 0.7604], ["Sc", 0.973, 0.5831, 0.7865], ["O", 0.8706, 0.6326, 0.3805], ["O", 0.1198, 0.6571, 0.8569], ["O", 0.3463, 0.4775, 0.3151], ["O", 0.6074, 0.5822, 0.4097], ["Hf", 0.0482, 0.8894, 0.4775], ["Hf", 0.1687, 0.294, 0.328], ["Hf", 0.7689, 0.5897, 0.457], ["O", 0.4552, 0.7464, 0.784], ["O", 0.0306, 0.1258, 0.3655], ["O", 0.6114, 0.5491, 0.8568], ["Hf", 0.6059, 0.0428, 0.6677], ["O", 0.4437, 0.9263, 0.4575], ["O", 0.1326, 0.6616, 0.3078], ["O", 0.2125, 0.7101, 0.6181], ["O", 0.4825, 0.3543, 0.6608], ["Sc", 0.4786, 0.619, 0.8453], ["O", 0.0801, 0.1928, 0.2532], ["O", 0.1254, 0.4236, 0.3718], ["O", 0.8465, 0.3905, 0.824], ["O", 0.6514, 0.9154, 0.7168], ["Sc", 0.692, 0.406, 0.6952], ["Hf", 0.2396, 0.4972, 0.738], ["Hf", 0.2921, 0.071, 0.3793], ["O", 0.3134, 0.1607, 0.7929], ["O", 0.838, 0.0779, 0.794], ["O", 0.5637, 0.2423, 0.8754], ["O", 0.0389, 0.796, 0.633], ["Sc", 0.6214, 0.2275, 0.4153], ["O", 0.1909, 0.6587, 0.7488], ["O", 0.9918, 0.9745, 0.5401], ["O", 0.4537, 0.0585, 0.3627], ["Sc", 0.9849, 0.9921, 0.2949], ["O", 0.2471, 0.3344, 0.7035], ["O", 0.1758, 0.5674, 0.5055], ["H", 0.1331, 0.2135, 0.2174], ["H", 0.701, 0.4247, 0.3217], ["H", 0.5634, 0.583, 0.2645], ["H", 0.4379, 0.8404, 0.2626], ["H", 0.4534, 0.7878, 0.9138], ["H", 0.1875, 0.4823, 0.8556], ["H", 0.0038, 0.9318, 0.883], ["H", 0.066, 0.6625, 0.8884]]}, "definitions": "The barrier for holes is the channel's valence edge less the insulator's, and that for electrons is the insulator's conduction edge less the channel's. By our own rule, the glass's valence edge passes over one filled level for every 20 anions, which in oxides usually puts it 0.2 to 0.7 eV under the highest, and with nitrogen can put it further. Its conduction edge passes over up to as many empty levels that are spread over fewer than ten atoms.", "run_times": ["r²SCAN and HSE06 on the channel in our DFT code, 2 runs (3 to 12 atoms): 24 to 45 s each on 16 vCPUs (AMD EPYC, Intel Xeon).", "melt, quench and vibrations of the glass with PET-MAD, 6 runs (99 atoms): 1,914 to 2,050 s each on 4 vCPUs (AMD EPYC).", "r²SCAN relaxation of the glass in our DFT code, 6 runs (99 atoms): 105 to 473 s each on 16 vCPUs (AMD EPYC, Intel Xeon).", "levels of the glass in our DFT code, once with HSE06 and twice with dielectric-dependent PBE0, 6 runs (99 atoms): 345 to 867 s each on 16 vCPUs (AMD EPYC, Intel Xeon).", "melt and quench of the film with PET-MAD, 16 runs (133 atoms): 2,034 to 2,488 s each on 4 vCPUs (AMD EPYC).", "relaxation of the sheet on the film with PET-MAD and D3, 16 runs (169 atoms): 428 to 717 s each on 4 vCPUs (AMD EPYC).", "r²SCAN+rVV10 relaxation of the stack in our DFT code, 16 runs (169 atoms): 106 to 193 s each on 16 vCPUs (AMD EPYC)."]}